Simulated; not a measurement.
{"formula": "AuP2", "space_group": "Cmmm", "property": "orbital make-up of the electronic states", "method": {"name": "r²SCAN, with Löwdin's projections of the states", "program": "our DFT code", "known_error": "In our tests on 61 crystals, our DFT code and VASP agreed within 0.05 eV on a centre and 1 point on a share nine times in ten, but another choice of orbitals often changes a share by 10 to 60% of itself, and typically moves a centre by 0.1 eV, or by 0.3 for an early metal's d and 0.7 for a metal's p."}, "notes": ["Our DFT code projects the states on free atoms' orbitals, made orthogonal by Löwdin's method, and our own script averages over energy, so counts and shares are approximate.", "A shell's centre is the mean energy of the middle 80% of its filled states, over all its element's atoms, and its marks are the means around their 10% and 90% points. Its count includes its share of the bonds, so a formally empty shell has one too.", "Energies are from the Fermi level, and states are counted down to −12 eV, or −17 for P 3p. A shell may have gaps between its marks, so its centre is a mean and needn't be a level. Weight in a distant band can pull a mark far out, and the centre too.", "Densities of states are of both spins, and are converged to about 5%, except beside narrow peaks and in dips. Those at the Fermi level are averaged over about 0.1 eV, so beside a steep edge they take in its tail.", "The rest of the states lies in shells that aren't named, such as most elements' outer s, or in no orbital, as between the atoms. Most metals' empty p shells aren't projected on, so their neighbours' counts and shares take in part of that weight.", "These states are calculated without spin–orbit coupling, which would split Au 5d."], "structure": {"cell": {"a": 3.252, "b": 9.172, "c": 3.843}, "sites": [["Au", "2a", 0, 0, 0], ["P", "4j", 0, 0.1701, 0.5]], "relaxed_in": "r²SCAN", "starting_structure": "a calculated one from the Alexandria database"}, "values": {"filled_shells": {"Au 5d": {"electrons_per_atom": 9.5, "centre_eV": -5.23, "lower_mark_eV": -7.0, "upper_mark_eV": -3.5}, "P 3p": {"electrons_per_atom": 3.5, "centre_eV": -5.06, "lower_mark_eV": -10.0, "upper_mark_eV": -1.6}}, "states_at_the_fermi_level_per_eV_per_atom": 0.39, "mean_states_per_eV_per_atom_in_ranges_from_the_fermi_level": {"−1.5 to 0 eV": 0.25, "−0.3 to 0 eV": 0.44, "0 to 0.3 eV": 0.32, "0 to 1.5 eV": 0.29}, "shares_at_the_fermi_level_percent": {"P 3p": 54, "Au 5d": 18, "the rest": 27}, "states_at_the_fermi_level_per_eV_per_atom_of_its_element": {"Au 5d": 0.22, "P 3p": 0.31}}, "ground_state": {"method": "r²SCAN", "program": "our DFT code", "energy_above_hull_meV_per_atom": 56, "magnetic_order": "none"}, "notes_on_the_results": {"notes": ["Within 1.5 eV of the Fermi level the density of states, per eV and atom and averaged over about 0.1 eV, is highest (0.45) at −0.10 eV. Within 1.5 eV of the Fermi level it is lowest (0.11) at −1.45 eV."]}, "run_times": {"this_property": ["Our DFT code, r²SCAN single point with density of states (3 atoms, 1,296 k-points, 7,497-point k-mesh for the density of states): 25 s on 4 vCPUs (AMD EPYC)."]}}